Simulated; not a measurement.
{"formula": "Ag2InAsSe4", "space_group": "P1", "property": "band gap under pressure", "method": {"name": "r²SCAN+rVV10, from cells of slightly less and more volume with the shape and atoms relaxed, at 0 K", "program": "dft", "known_error": "In our tests of r²SCAN on nine mostly stiff crystals without moments, the gap's dE/d ln V was on average 1.0 eV from the measured one and its dE/dP 7 meV per GPa, though a soft crystal's error per GPa can be many times that."}, "notes": ["The remaining notes are on the crystal's structure and ground state.", "r²SCAN+rVV10 puts Cu's and Ag's filled d levels too high, so such a compound's gap is typically 0.6 to 1.1 eV too narrow, and can close."], "caution": "The crystal's structure or ground state is in some doubt; see the notes after the results.", "structure": {"cell": {"a": 4.176, "b": 6.867, "c": 6.779, "alpha": 81.27, "beta": 71.57, "gamma": 91.04}, "sites": [["Ag", "1a", 0, 0, 0], ["Ag", "1a", 0.2463, 0.7743, 0.5511], ["In", "1a", 0.5165, 0.4987, 0.0401], ["As", "1a", 0.7974, 0.2607, 0.5124], ["Se", "1a", 0.2799, 0.127, 0.2704], ["Se", "1a", 0.6077, 0.8485, 0.8089], ["Se", "1a", 0.8698, 0.5923, 0.2908], ["Se", "1a", 1.0568, 0.3693, 0.7579]], "relaxed_in": "r²SCAN+rVV10", "starting_structure": "a calculated one from the Alexandria database"}, "values": {"gap_slope_with_pressure_meV_per_GPa": -115, "gap_slope_with_log_volume_eV": 4.5, "least_direct_gap_slope_with_log_volume_eV": 3.19, "hydrostatic_bulk_modulus_GPa": 39.2}, "ground_state": {"method": "r²SCAN+rVV10", "program": "dft", "energy_above_hull_meV_per_atom": 39, "band_gap_eV": 0.3, "magnetic_order": "none"}, "notes_on_the_results": {"notes": ["With 1% less and more volume (steps of 0.01 in ln V), and the shape and atoms relaxed, the pressure changes by +0.40 and −0.38 GPa, which is a bulk modulus of 39.2 GPa. Each 1% of volume changes a by 0.58%, b by 0.22% and c by 0.22%, and the angles too.", "The r²SCAN+rVV10 gap changes by −44 meV when squeezed and by +46 meV when stretched, so dE/d ln V is 4.50 eV and dE/dP is −114.9 meV per GPa.", "The least direct gap changes by −31 meV when squeezed and by +33 meV when stretched, so its dE/d ln V is 3.19 eV and its dE/dP is −81.3 meV per GPa.", "The remaining notes are on the crystal's structure and ground state.", "The crystal's relaxation moved far from the starting structure."]}, "run_times": {"this_property": ["r²SCAN+rVV10 relaxation in a fixed cell, 11 runs (8 atoms, 240 k-points): from 20 s (3 steps) to 61 s (5 steps) on 16 vCPUs (AMD EPYC), summing to 6.9 min.", "r²SCAN+rVV10 single point with band energies, 3 runs (8 atoms, 128 k-points, bands at 87 k-points): 10 to 14 s each on 16 vCPUs (AMD EPYC), summing to 37 s.", "Together these used 2.0 vCPU-hours."]}}